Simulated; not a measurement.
{"formula": "CsUF6", "space_group": "R-3", "property": "lattice thermal conductivity", "of": {"temperature_K": 300}, "method": {"name": "the phonons' Boltzmann equation with three-phonon, four-phonon and isotope scattering but none by spins, and wave-like tunnelling between branches, on forces from r²SCAN+U", "program": "The DFT code, phono3py 4.13 and FourPhonon 1.3, with our own scripts for the force constants", "known_error": "In our tests near 300 K, some in PBEsol, crystals that were too anharmonic for this method or had imaginary modes came out at 0.3 to 4 times the measured value."}, "notes": ["The forces are those of the ferromagnetic state that was calculated, at 0 K. Heat that the spins carry is left out, and so is their scattering of phonons. That scattering would lower the lattice's part, above all where the spins are disordered. In our test at 300 K, MnF₂, MnO and MnTe, and NiO and Fe₂O₃ with a U, came out at 0.7 to 1.4 times their measured conductivities, but Cr₂O₃ at 3.4 times.", "Wavevectors q are in the reciprocal axes of the conventional cell.", "The vibrations are calculated without spin–orbit coupling, which can shift them with such heavy atoms.", "The remaining notes are on the crystal's structure and ground state.", "The ground state's moments on uranium are the spins alone, without the orbital moments that spin–orbit coupling brings. The real moments on uranium, and their order, may be quite different, or they may vanish.", "In our tests on UO₂, CeO₂ and CeF₃, the gap in r²SCAN+U was about 1 to 3 eV too narrow (against the measured gaps in Chen and Kaltsoyannis, J. Phys. Chem. C 126, 11426, 2022; Lukens et al., Chemical Science, 2023; and Itoh et al., Journal of Luminescence, 2009).", "With spin–orbit coupling a gap in r²SCAN+U is usually too narrow, so it needn't be nearer the real one than the gap without.", "r²SCAN+U can choose the wrong magnetic order, or give one to a crystal that really has none."], "caution": "Some of these results are doubtful; see the notes after them.", "structure": {"cell": {"a": 8.018, "c": 8.304}, "sites": [["Cs", "3a", 0, 0, 0], ["U", "3b", 0, 0, 0.5], ["F", "18f", 0.0462, 0.2268, 0.6506]], "relaxed_in": "r²SCAN+U (U = 1 eV on uranium)", "starting_structure": "a measured one from the Crystallography Open Database"}, "values": {"conductivity_W_per_m_K": null}, "ground_state": {"method": "r²SCAN+U", "program": "dft", "energy_above_hull_meV_per_atom": 0, "magnetic_order": "ferromagnetic", "kind_of_order_is_decided_in_this_method": false}, "notes_on_the_results": {"notes": ["The conductivity isn't settled, since at 300 K the calculated widths of its phonons are on average 13.4% of their frequencies, and we trust this perturbation theory only up to 8%. Without four-phonon scattering, whose calculated rates are unsure once they are so high, the mean width would be 5.5%. The fitted force constants give no imaginary phonon.", "The solution itself came to 0.58 W/(m K), as a mean over directions. That and the figures below may be far off, and count as no values. In our tests, crystals that were too anharmonic mostly came out at 0.4 to 0.9 times their measured conductivities, but CuI at 4 times. The force constants were fitted to the forces in 170 randomly displaced supercells, with Born charges found by perturbation theory with PBEsol+U, on the crystal as relaxed in that, with a U of 4 eV on uranium.", "By direction, the solution came to 0.60 W/(m K) in the plane of a and b, and 0.56 along c.", "The heat capacity is 1.90 MJ/(m³ K). In displacements as large as classical thermal motion's, the cubic forces are 21% of the harmonic ones. The strongest bonds set that figure, which says little of a loosely held atom. Over all the modes, most of which carry little heat, the phonons' widths are on average 13.4% of their frequencies, and would be 5.5% without four-phonon scattering. Four-phonon collisions make 35% of the scattering of those that carry the heat.", "Half of the heat is carried by phonons below 28 cm⁻¹, and nine tenths below 456, in a spectrum that reaches 595 and whose widest gap runs from 213 to 446. Half is carried by free paths of over 2.6 nm, in modes that hold 3.2% of the heat capacity. Half is carried by phonons that are faster than 1.4 km/s, and half by those that live longer than 1.8 ps. These medians follow whichever modes still carry the heat, so more scattering can raise them.", "By frequency, in steps of 100 cm⁻¹ from zero, the shares of the heat are 80, 7, 1, 0, 4 and 7%. By branch, counted from the lowest at each wavevector, the first 6 carry 30, 24, 20, 2, 2 and 1%, and the other 18 together 21%.", "These are the 8 modes with the largest shares of the heat on this mesh of 1,701 wavevectors, each with its number of equivalent wavevectors, its frequency, speed and lifetime, and their joint share: branch 3 at q = (1/9, 0, 0), ×6, 13 cm⁻¹, 2.5 km/s, 12 ps, 3.1%; branch 2 at q = (1/9, 0, 0), ×6, 8 cm⁻¹, 1.6 km/s, 17 ps, 1.9%; branch 2 at q = (1/9, 0, 1/7), ×6, 13 cm⁻¹, 2.0 km/s, 8.8 ps, 1.5%; branch 1 at q = (0, 1/9, 1/7), ×6, 7 cm⁻¹, 1.4 km/s, 16 ps, 1.2%; branch 3 at q = (0, 1/9, 1/7), ×6, 16 cm⁻¹, 2.1 km/s, 6.7 ps, 1.2%; branch 3 at q = (1/9, 0, 1/7), ×6, 14 cm⁻¹, 2.0 km/s, 6.3 ps, 1.1%; branch 1 at q = (1/9, 0, 1/7), ×6, 10 cm⁻¹, 1.6 km/s, 8.5 ps, 0.9%; branch 3 at q = (1/9, 1/9, 0), ×6, 23 cm⁻¹, 2.3 km/s, 4.4 ps, 0.8%. The modes nearest Γ also stand for the longer waves that the mesh misses, so their shares, and those of the lowest frequencies, depend on the mesh. The four-phonon rates are sampled at random, so the lifetime and share of a mode that is scattered mostly that way can be far off.", "It would be 60% higher without four-phonon scattering, the same with one isotope of each element, and the same by relaxation times, which treat every collision as resisting the flow. Tunnelling between modes gives 37% of it, or 0.22 W/(m K), which is left out of the shares of the heat above. Our own correction for the longest sound waves, which phono3py's mesh samples poorly, gives 4% of the conductivity. In grains of 100 nm, whose walls scatter every phonon, it is 0.57 W/(m K), or 98% as much. That includes 0.22 W/(m K) of tunnelling, which was calculated again with the walls' scattering added to the modes' widths. Of the heat in those grains, tunnelling aside, half is carried below 30 cm⁻¹ and nine tenths below 459, and the lowest three branches carry 73%. With tunnelling, the conductivity within such a grain is 0.58 W/(m K) along a, 0.58 along b and 0.55 along c. Tunnelling isn't calculated again for the mean values without four-phonon scattering and with one isotope of each element, but is held at 0.22 W/(m K).", "By the fitted force constants, the lowest optical mode at Γ is 62 cm⁻¹, moving the atoms mostly along c, with 72% of its kinetic energy on Cs, 16% on U and 12% on F; and the lowest mode of the waves that double the cell, at q = (0, 1/2, 1), is 19 cm⁻¹, moving the atoms mostly along c, with 49% of its kinetic energy on U, 31% on Cs and 20% on F. Under 40 cm⁻¹ the fit can be off by tens of cm⁻¹, and can hide a weak instability. A mode can be low because its atoms are heavy, so these shares needn't show which atom is held most loosely.", "At 300 K its phonons are strongly damped. Heat then also shifts their frequencies, which is left out, and can change the value by a third or more.", "A separate calculation of its harmonic spectrum, by frozen waves, found no imaginary mode at its own wavevectors.", "The remaining notes are on the crystal's structure and ground state.", "The magnetic order is undecided, since the lowest states are too close to rank with confidence."]}, "run_times": {"this_property": ["Drawing of randomly displaced supercells: 2 s on 4 vCPUs (AMD EPYC).", "r²SCAN+U single point, 116 runs (spin-polarised): from 31 s (32 atoms, 2×2×2 k-mesh) to 96 s (40 atoms, 9 k-points) on 16 vCPUs (AMD EPYC), summing to 98 min.", "r²SCAN+U single point, 58 runs (spin-polarised): from 52 s (24 atoms, 6 k-points) to 2.1 min (40 atoms, 4 k-points) on 4 vCPUs (AMD EPYC), summing to 77 min.", "PBEsol+U single point, 5 runs (8 atoms, spin-polarised): from 6 s (54 k-points, light settings) to 39 s (250 k-points) on 4 vCPUs (AMD EPYC), summing to 76 s.", "PBEsol+U search for the lowest filling of the orbitals, 2 runs (8 atoms, 3×3×3 k-mesh, spin-polarised, light settings): 5 to 34 s each on 4 vCPUs (AMD EPYC).", "PBEsol+U relaxation (8 atoms, 81 k-points, spin-polarised, 6 steps): 52 s on 4 vCPUs (AMD EPYC).", "PBEsol+U single point with band energies, 2 runs (8 atoms, 250 k-points, spin-polarised): 38 s (bands at 48 k-points) and 40 s (bands at 81 k-points) on 4 vCPUs (AMD EPYC).", "PBEsol+U DFPT permittivity and Born charges with their ground state (8 atoms, 81 k-points, spin-polarised): 41 s on 16 vCPUs (AMD EPYC).", "phono3py and FourPhonon, phonon Boltzmann transport with three-phonon scattering and randomly sampled four-phonon processes, after a fit of force constants to given forces (8 atoms, 1,701 three-phonon q-points): 8.0 min on 16 vCPUs (AMD EPYC).", "Together these used 34 vCPU-hours."]}}